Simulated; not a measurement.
{"formula": "Cs4PbBr6", "space_group": "R-3c", "property": "the optical frequencies, with the atoms that move in each", "method": {"name": "lattice dynamics at Γ, starting from the crystal as relaxed in LAK", "program": "VASP 6.6.1", "run_in": "LAK", "as_run": ["VASP calculated the vibrations at Γ from displacements in LAK, for the relaxed crystal."], "in_general": "The harmonic frequencies at the zone centre of the primitive cell are calculated in the ground state's own method and magnetic order, for a metal or an insulator. They leave out the longitudinal shift, anharmonicity and the rest of the zone, so they can't show that a crystal is stable. Against 15 or more crystals' measurements, r²SCAN's and HSE06's highest frequency was typically 2 or 3% off, more if soft. Our DFT code gives the force constants, or VASP the forces on displaced atoms, from which our own scripts take them. The scripts impose the crystal's symmetry and the acoustic sum rule, and find the modes."}, "notes": ["VASP calculated the vibrations at Γ from displacements in LAK, for the relaxed crystal."], "values": {"lowest_optical_vibration_at_Γ_in_cm⁻¹": 21, "highest_vibration_at_Γ_without_the_longitudinal_shift_in_cm⁻¹": 123}, "structure": {"cell": {"a": 13.787, "c": 17.448}, "sites": [["Cs", "6a", 0, 0, 0.25], ["Cs", "18e", 0.3755, 0, 0.25], ["Pb", "6b", 0, 0, 0], ["Br", "36f", 0.0296, 0.1956, 0.3972]], "relaxed_in": "LAK", "starting_structure": "a measured one from the Crystallography Open Database"}, "notes_on_the_results": {"notes": ["Optical vibrations at Γ in cm⁻¹, each with the element that has the largest share of its kinetic energy: 21 (×2, 66% Cs), 35 (×2, 40% Pb), 37 (39% Pb), 39 (×2, 63% Cs), 40 (53% Cs), 40 (80% Cs), 42 (×2, 77% Cs), 43 (68% Cs), 45 (53% Br), 47 (×2, 86% Cs), 49 (61% Br), 50 (×2, 74% Cs), 51 (69% Br), 51 (×2, 51% Cs), 56 (36% Cs), 56 (58% Br), 58 (×2, 47% Br), 60 (×2, 81% Cs), 61 (81% Br), 64 (×2, 79% Br), 65 (×2, 85% Br), 66 (65% Cs), 68 (56% Br), 70 (×2, 53% Br), 73 (×2, 63% Br), 74 (87% Cs), 74 (×2, 82% Br), 77 (×2, 95% Br), 83 (×2, 56% Br), 85 (56% Br), 86 (×2, 74% Br), 87 (×2, 59% Br), 88 (99% Br), 89 (91% Br), 94 (62% Br), 98 (54% Cs), 99 (55% Cs), 101 (×2, 98% Br), 103 (×2, 63% Br), 107 (×2, 97% Br), 121 (99% Br), 123 (100% Br). In a polar crystal these are the transverse frequencies.", "Each element's frequency in cm⁻¹, if one of its atoms moved in every primitive cell, all in step, with the other atoms held, as a root mean square over sites and directions: Cs 58, Pb 68 and Br 78. The root mean square of all the frequencies at Γ, with the three acoustic ones as zero, is 70 cm⁻¹."]}, "run_times": {"this_calculation": ["VASP, LAK forces in one displaced cell for Γ phonons, 11 runs (22 atoms, 3×3×3 k-mesh): 49 to 83 min each on 4 vCPUs, summing to 11 h."]}}